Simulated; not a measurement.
{"material": "amorphous Al₂O₃", "defect": "interstitial Ti", "method": "These results are calculated by density functional theory, in the hybrid HSE06 unless a key names another functional. The film is modelled by 6 periodic cells, with no surface, which were chosen from 8 for a low energy and a wide gap. First the learned potential PET-MAD-S 1.6 quenched them from the melt at about 60 K/ps, with springs to keep hot anions from pairing. r²SCAN then aged each by keeping whichever of over 100 local disturbances lowered it, and r²SCAN+rVV10 relaxed it to zero stress. Plain r²SCAN then relaxed its atoms once more. Each site is a random hollow of a cell. The film only relaxes about the defect, and isn't melted or annealed with it, so an impurity that was there during growth may be bonded otherwise. The search can move the defect by a bond or more, and to another place at each charge. Our plane-wave PAW DFT code relaxed each charge at fixed volume and spin, first in r²SCAN (500 eV) from distorted starts and from the neighbouring charges' structures, and then in HSE06 (450 eV) from the best of those, at the k-point (¼, ¼, ¼), with Γ too for the band edges. Spin–orbit coupling and zero-point motion are left out. Charged cells have Kumagai and Oba's correction, and vertical levels that of Gake et al., both in our own code, with the film's dielectric constants from perturbation theory in r²SCAN, at Γ in one to three of its cells.", "known_error": "In our tests, mostly on vacancies, H and main-group guests in oxides and nitrides, a site's thermodynamic level in HSE06 moved by 0.05 eV in VASP at the same structures (root mean square), by 0.2 in a cell four times as large, and by 0.2 with 60% more starts, which moved a mean of six sites by 0.1. Most hardly moved, and a few by 1 eV or more. Those starts moved HSE06's vertical levels by 0.4 eV, and formation energies in both HSE06 and r²SCAN by 0.2, apart from two sites in Si₃N₄. Where we compared them, HSE06's gaps of such cells lay from about 1.5 eV under measured ones (SiO₂ and AlN) to about 1 over (Nb₂O₅), so whether a level near an edge is in a real film's gap isn't settled.", "check_against_measurements": "In HSE06, eleven vertical levels in amorphous oxides were 0.9 eV from measured absorption, photoemission and detrapping energies (root mean square), which misses our bar of 0.6, though an absorption also has the attraction that these leave out. The error in a change was 1.2 eV, against 2.1 for predicting none. HSE06's thermodynamic levels in two silicate glasses failed against redox potentials in melts: under 80% of pairs were in order, and changes were worse than predicting none. A melt compensates each charge and these cells don't, and the errors follow the defect's charge, by about 1 eV for each unit.", "definitions": "A level is the Fermi level at which two relaxed charges are equal in energy, whatever barrier lies between them. A vertical level keeps the atoms of its first charge, and has no attraction between electron and hole. Each method's edges are its own highest filled and lowest empty levels of the same cell with nothing added. They can be tail states, and they and the film's own traps can lie on the miscoordinated atoms that a fast quench leaves. U is the level at which a charge gains an electron less that at which it loses one. It is given only at sites where every carrier is on or beside the defect, and the spin on the Ti changes in both steps with no bond between anions made or broken, so its mean needn't be the difference of the mean levels. A carrier counts as spread if under about half of it lies in a sphere of 15 atoms' volume. So small a cell can't hold a shallow, hydrogen-like state. A state with no unpaired electron is spin-restricted. Each method has its own state of each charge, which is the lowest that it found, except that one with a spread carrier has to be 0.7 eV lower to count, and one with a carrier trapped elsewhere 0.5 eV. Charges that weren't tried can be lower, as the film itself can trap further carriers. A bond is any contact within 0.45 Å of the covalent radii's sum that no third atom bridges at over 80°. Formation energies have the Fermi level at the method's own valence edge, and exchange atoms with ω-Ti. They leave out what the glass itself gained, where undoing the defect shows a gain. If the Ti held all the change, its formal valence would be the charge.", "charges_tried": ["+3", "+2", "+1", "0"], "charges_left_out_as_too_large_for_the_cell": ["+4"], "sites": 6, "levels": [{"charges": "+3/+2", "above_valence_edge_in_hse06_ev": {"mean": 3.01, "standard_deviation": 0.43, "sites": 6}, "below_conduction_edge_in_hse06_ev": {"mean": 2.46, "standard_deviation": 0.39, "sites": 6}, "above_valence_edge_by_site_in_hse06_ev": [3.57, 2.77, 3.28, 2.38, 3.2, 2.84], "above_valence_edge_in_r2scan_ev": {"mean": 2.18, "standard_deviation": 0.41, "sites": 6}}, {"charges": "+2/+1", "above_valence_edge_in_hse06_ev": {"mean": 4.14, "standard_deviation": 0.31, "sites": 6}, "below_conduction_edge_in_hse06_ev": {"mean": 1.33, "standard_deviation": 0.3, "sites": 6}, "above_valence_edge_by_site_in_hse06_ev": [4.41, 4.22, 4.21, 3.57, 4.39, 4.01], "above_valence_edge_in_r2scan_ev": {"mean": 3.15, "standard_deviation": 0.32, "sites": 6}}, {"charges": "+1/0", "above_valence_edge_in_hse06_ev": {"mean": 4.6, "standard_deviation": 0.49, "sites": 6}, "below_conduction_edge_in_hse06_ev": {"mean": 0.87, "standard_deviation": 0.39, "sites": 6}, "above_valence_edge_by_site_in_hse06_ev": [5.44, 4.85, 4.54, 4.02, 4.44, 4.3], "above_valence_edge_in_r2scan_ev": {"mean": 3.77, "standard_deviation": 0.48, "sites": 6}}], "vertical_levels": [{"from_charge": "+3", "to_charge": "+2", "above_valence_edge_in_hse06_ev": {"mean": 4.54, "standard_deviation": 0.3, "sites": 6}, "below_conduction_edge_in_hse06_ev": {"mean": 0.93, "standard_deviation": 0.23, "sites": 6}, "above_valence_edge_by_site_in_hse06_ev": [4.91, 4.28, 4.82, 4.51, 4.54, 4.15]}, {"from_charge": "+2", "to_charge": "+3", "above_valence_edge_in_hse06_ev": {"mean": 1.05, "standard_deviation": 0.48, "sites": 6}, "below_conduction_edge_in_hse06_ev": {"mean": 4.41, "standard_deviation": 0.49, "sites": 6}, "above_valence_edge_by_site_in_hse06_ev": [0.85, 1.31, 1.64, 0.3, 1.35, 0.88]}, {"from_charge": "+2", "to_charge": "+1", "above_valence_edge_in_hse06_ev": {"mean": 5.05, "sites": 1}, "below_conduction_edge_in_hse06_ev": {"mean": 0.39, "sites": 1}, "above_valence_edge_by_site_in_hse06_ev": [null, null, null, 5.05, null, null], "notes_on_hse06": ["At 5 of the 6 sites there is no value, as a carrier lay away from the defect, the orbital nearest the gap wasn't the defect's, the changed state wasn't found on it, or a calculation failed. The mean leaves such sites out."]}, {"from_charge": "+1", "to_charge": "+2", "above_valence_edge_in_hse06_ev": {"mean": 2.37, "standard_deviation": 0.45, "sites": 6}, "below_conduction_edge_in_hse06_ev": {"mean": 3.09, "standard_deviation": 0.37, "sites": 6}, "above_valence_edge_by_site_in_hse06_ev": [3.07, 2.6, 2.31, 1.71, 2.23, 2.31]}, {"from_charge": "+1", "to_charge": "0", "above_valence_edge_in_hse06_ev": {"mean": 5.37, "sites": 1}, "below_conduction_edge_in_hse06_ev": {"mean": 0.06, "sites": 1}, "above_valence_edge_by_site_in_hse06_ev": [null, null, null, 5.37, null, null], "notes_on_hse06": ["At 5 of the 6 sites there is no value, as a carrier lay away from the defect, the orbital nearest the gap wasn't the defect's, the changed state wasn't found on it, or a calculation failed. The mean leaves such sites out."]}, {"from_charge": "0", "to_charge": "+1", "above_valence_edge_in_hse06_ev": {"mean": 2.78, "standard_deviation": 0.36, "sites": 4}, "below_conduction_edge_in_hse06_ev": {"mean": 2.62, "standard_deviation": 0.37, "sites": 4}, "above_valence_edge_by_site_in_hse06_ev": [null, 3.12, null, 2.3, 2.71, 2.98], "notes_on_hse06": ["At 2 of the 6 sites there is no value, as a carrier lay away from the defect, the orbital nearest the gap wasn't the defect's, the changed state wasn't found on it, or a calculation failed. The mean leaves such sites out."]}], "u_by_charge_in_hse06_ev": {"+2": {"mean": 1.13, "standard_deviation": 0.22, "sites": 6}, "+1": {"mean": 0.46, "standard_deviation": 0.34, "sites": 6}}, "states_in_hse06": [{"charge": "+3", "sites_by_where_its_carriers_lie": {"on or beside the defect": 6}, "sites_where_it_is_the_lowest_of_the_charges_tried_somewhere_in_the_gap": 6, "sites_by_unpaired_electrons": {"1": 6}, "sites_by_element_with_most_spin": {"Ti": 6}, "spin_on_the_added_Ti_where_the_state_has_unpaired_electrons": {"mean": 0.9, "standard_deviation": 0.02, "sites": 6}, "bonds_of_the_added_Ti": {"O": {"mean_number": 5.5, "mean_length_angstrom": 2.08}}, "formation_energy_in_r2scan_ev": {"mean": -5.76, "standard_deviation": 0.67, "sites": 6}}, {"charge": "+2", "sites_by_where_its_carriers_lie": {"on or beside the defect": 6}, "sites_where_it_is_the_lowest_of_the_charges_tried_somewhere_in_the_gap": 6, "sites_by_unpaired_electrons": {"2": 6}, "sites_by_element_with_most_spin": {"Ti": 6}, "spin_on_the_added_Ti_where_the_state_has_unpaired_electrons": {"mean": 1.72, "standard_deviation": 0.04, "sites": 6}, "bonds_of_the_added_Ti": {"O": {"mean_number": 5.7, "mean_length_angstrom": 2.25}}, "formation_energy_in_r2scan_ev": {"mean": -3.58, "standard_deviation": 0.54, "sites": 6}}, {"charge": "+1", "sites_by_where_its_carriers_lie": {"on or beside the defect": 6}, "sites_where_it_is_the_lowest_of_the_charges_tried_somewhere_in_the_gap": 6, "sites_by_unpaired_electrons": {"3": 4, "1": 2}, "sites_by_element_with_most_spin": {"Ti": 6}, "spin_on_the_added_Ti_where_the_state_has_unpaired_electrons": {"mean": 1.79, "standard_deviation": 0.59, "sites": 6}, "bonds_of_the_added_Ti": {"O": {"mean_number": 4.5, "mean_length_angstrom": 2.24}, "Al": {"mean_number": 0.7, "mean_length_angstrom": 2.66}}, "formation_energy_in_r2scan_ev": {"mean": -0.43, "standard_deviation": 0.57, "sites": 6}}, {"charge": "0", "sites_by_where_its_carriers_lie": {"on or beside the defect": 6}, "sites_where_it_is_the_lowest_of_the_charges_tried_somewhere_in_the_gap": 6, "sites_by_unpaired_electrons": {"2": 6}, "sites_by_element_with_most_spin": {"Ti": 6}, "spin_on_the_added_Ti_where_the_state_has_unpaired_electrons": {"mean": 1.68, "standard_deviation": 0.05, "sites": 6}, "bonds_of_the_added_Ti": {"O": {"mean_number": 5.0, "mean_length_angstrom": 2.3}, "Al": {"mean_number": 1.0, "mean_length_angstrom": 2.68}}, "formation_energy_in_r2scan_ev": {"mean": 3.34, "standard_deviation": 0.77, "sites": 6}}], "film": {"cells": 6, "atoms_in_a_cell": {"Al": 44, "O": 66}, "atoms_of_all_its_cells_by_number_of_bonds_in_r2scan": {"Al": {"4": 123, "5": 122, "6": 19}, "O": {"2": 13, "3": 342, "4": 41}}, "density_in_r2scan_rvv10_g_per_cm3": 3.18, "static_dielectric_constant_in_r2scan": 7.95, "electronic_dielectric_constant_in_r2scan": 2.79, "gap_in_hse06_ev": 5.46, "gap_in_r2scan_ev": 4.36, "cells_found_to_trap_one_hole_stably_with_nothing_added_in_hse06": "6 of 6", "level_of_that_hole_above_valence_edge_in_hse06_ev": {"mean": 0.62, "standard_deviation": 0.25, "sites": 6}, "cells_found_to_trap_one_electron_stably_with_nothing_added_in_hse06": "0 of 6"}, "run_times": ["a batch of r²SCAN relaxations in our DFT code, 141 runs (110 to 111 atoms): 11 to 980 s each on 16 vCPUs (AMD EPYC, Intel Xeon).", "a batch of r²SCAN single points in our DFT code, 6 runs (110 atoms): 9 to 12 s each on 16 vCPUs (AMD EPYC).", "a batch of HSE06 relaxations in our DFT code, 39 runs (110 to 111 atoms): 52 to 1,057 s each on 16 vCPUs (AMD EPYC).", "a batch of HSE06 single points in our DFT code, 12 runs (110 to 111 atoms): 19 to 1,393 s each on 16 vCPUs (AMD EPYC, Intel Xeon)."]}